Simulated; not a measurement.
{"property": "core-level binding energies and their shifts (XPS)", "surface": "bare W(110)", "species": "PH3 (phosphine), adsorbed whole. Its P is bonded to 1 W of the surface.", "series": ["Core levels after adsorption of the hydrides of Si, P, S and Cl on bare W(110), changing the element", "Core levels after adsorption of the hydrides of group 15 on bare W(110), changing the element", "Core levels after adsorption of the compounds MH3 on bare W(110), changing the central atom M", "Core levels after adsorption of PH3 on the close-packed faces of bare metals, changing the metal", "Core levels after adsorption of PH3 on the metals, nitrides and oxides that meet in selective deposition, changing the surface"], "slab": "The slab was cut from the bulk crystal, with 4 atomic layers. The lowest 2 are held at the bulk's places. Here its cell has 64 W, P and 3 H in all, on 1.13 nm², which makes 0.88 of the added species per nm².", "definition": "A binding energy is the energy that takes one electron out of that atom's core shell, with the other electrons relaxed and the nuclei held, as in the main line of an X-ray photoelectron spectrum (XPS). It counts from the Fermi level. For a shift from a gas, the clean face's work function is added. A shift is this line less the other, so that a positive one is a higher binding energy. Its initial-state part is the change in the depth of the shell's Kohn–Sham level without a hole, and its final-state part is the rest, which is negative where the hole is better screened. Satellites, multiplets and vibrations are left out.", "method": "Plane-wave PAW DFT in VASP 6.6.1, in r²SCAN, RPBE and PBEsol, all on that one structure, with a cutoff of 450 eV, real-space projectors, Gaussian smearing of 0.15 eV, a Γ-centred 3×3 mesh, and the Coulomb kernel cut off across the vacuum. The PAW files are W_sv_GW, P_GW and H. Each energy is the difference of two self-consistent total energies, with and without the hole (ΔSCF). The hole is spherical and has no spin, and the rest of the core is frozen. The runs have no spin. The electron goes to the Fermi level. Our own classical correction, for a charge and its mirror image with the calculated dipole, takes out the repulsion of the hole's periodic images. Charges are Bader's, from critic2, and count the hole's own. They're only a rough guide to a shift, since a hole makes its atom's basin swell, and the border between two atoms of one element moves easily. So a species' gain of Bader electrons overstates what the hole draws from the slab, most of all where its atom is bonded to the surface. A bond here is a distance within about 0.4 Å of the sum of two covalent radii.", "scale": "The calculation gives only differences, so each functional is made to match one measured line of each element, which no shift depends on: P 2p3/2 at 137.04 eV in PH3 gas (our estimate from the 136.87 eV of Perry et al., 1974, on a later calibration); W 4f7/2 at 31.4 eV from the Fermi level in tungsten (as given by the X-Ray Data Booklet).", "known_errors": "Our lab check was on faces of metals, clean and with atoms or small molecules. r²SCAN missed 19 measured shifts of the substrate's own top atoms by 0.07 eV on average, or 20% of their mean size (RPBE by 0.06 eV and PBEsol by 0.06 eV), and by 0.1 at most, and had the right sign in 15 of the 15 of 0.2 eV or more. It missed 34 binding energies by 0.20 eV on average, or 0.05% (RPBE by 0.26 eV and PBEsol by 0.27 eV), and by 0.7 at most. In a change of those from one species or surface to another it missed by 0.29 eV, or 23% of the changes' mean size. That met our own marks. It had no case like this one, with such a species on this sort of substrate, so these values' errors may be larger. On the molecules by which we chose the PAW files, r²SCAN's shifts differed on average from those of all-electron PySCF, whose whole core relaxes, by 0.25 eV for P (7%; 6 molecules; 0.10 eV in the final-state part alone) and 0.07 eV for W (1%; 4 molecules; 0.03 eV in the final-state part alone). In tests on Al, Cu or Ru, a line moved by 0.02 eV on average and 0.07 at most with the holes twice as far apart, at the same coverage (6 holes, in PBEsol); by 0.01 eV on average and 0.02 at most with a finer k-mesh (6 holes, in PBEsol); by 0.04 eV on average and 0.14 at most with a cutoff of 600 eV and exact projectors (6 holes, in r²SCAN). At the top of a tall species the holes' distance moved one by 0.11 eV. No thicker slab of a metal was tested. No shift of a surface species from a free molecule was checked against measurements, and such a one also has the error of the face's vacuum level. The lines are for this coverage, and include the field of the species in the other cells. In three PBEsol tests outside metals, a quarter of the coverage moved a line by 0.14 to 0.37 eV, or 14 to 27% of the species' change to the vacuum level. A line also depends on its structure: bonds 0.02 Å shorter moved one molecule's Hf 4f by 0.22 eV.", "substrate": {"about": "Its own lines are of a hole in a supercell of 64 atoms of the bulk crystal, at the slab's calculated lattice. The scales' crystals have lattices of their own, so even a pure metal's line can differ a little from the one that sets its scale.", "binding_energy_eV": {"W 4f7/2": {"r²SCAN": 31.39, "RPBE": 31.39, "PBEsol": 31.39}}, "clean_face's_work_function_eV": {"r²SCAN": 4.92, "RPBE": 4.68, "PBEsol": 4.92}, "work_function_with_the_species_in_r²SCAN_eV": 4.38}, "lines": [{"line": "P 2p3/2", "atom": "P1", "which_is": "P in PH3, bonded to 3 H, and to W of the surface", "atoms_like_it_with_itself": 1, "bond_lengths_ang": {"H": [1.41, 1.42, 1.42], "surface W": [2.47]}, "height_over_the_clean_face's_outermost_heavy_atom_ang": 2.5, "binding_energy_eV": {"r²SCAN": 130.64, "RPBE": 130.63, "PBEsol": 130.59}, "shifts": [{"from": "free PH3's P bonded to 3 H", "eV": {"r²SCAN": -1.49, "RPBE": -1.72, "PBEsol": -1.54}, "initial-state_part_in_r²SCAN_eV": 1.76, "final-state_part_in_r²SCAN_eV": -3.25}], "in_r²SCAN": {"bader_charge_without_and_with_the_hole_e": [1.39, 0.15], "species'_gain_of_bader_electrons_with_the_hole": 0.73, "correction_for_the_hole's_images_already_included_eV": -0.01}}, {"line": "W 4f7/2", "atom": "W2", "which_is": "surface W bonded to 10 W, and to P of the species", "atoms_like_it_with_itself": 1, "bond_lengths_ang": {"W": "2.75 to 3.17", "species P": [2.47]}, "height_over_the_clean_face's_outermost_heavy_atom_ang": 0.1, "binding_energy_eV": {"r²SCAN": 30.98, "RPBE": 31.01, "PBEsol": 31.02}, "shifts": [{"from": "the substrate's own line", "eV": {"r²SCAN": -0.42, "RPBE": -0.38, "PBEsol": -0.37}, "initial-state_part_in_r²SCAN_eV": -0.32, "final-state_part_in_r²SCAN_eV": -0.1}], "in_r²SCAN": {"bader_charge_without_and_with_the_hole_e": [0.09, -0.53], "correction_for_the_hole's_images_already_included_eV": 0.0}}], "agreement_of_the_functionals": {"shifts_whose_sign_they_agree_on": 2, "shifts_whose_sign_they_disagree_on": 0, "their_mean_span": "0.14 eV, or 15% of the shifts' mean size"}, "clean_face's_top_atoms'_binding_energies_in_r²SCAN_eV": ["W bonded to 10 W, 0.0 Å deep: 31.16", "W bonded to 14 W, 2.2 Å deep: 31.40"], "structure": {"about": "In Å, with z along the outward normal. The atoms with lines are numbered, and the rest of the species and the slab's nearest atoms follow.", "cell_ang": [[10.951, 0.0, 0.0], [-3.65, 10.325, 0.0], [0.0, 0.0, 20.0]], "atoms": ["P1 0.00 0.00 0.00", "W2 0.08 0.06 -2.46", "H 0.54 -1.10 0.70", "H 0.63 1.02 0.75", "H -1.25 0.02 0.67", "W -0.84 2.65 -2.55", "W 1.00 -2.54 -2.55", "W 2.83 0.06 -2.55", "W -0.84 -1.24 -4.72", "W 1.00 1.36 -4.72", "W -2.68 0.06 -2.55", "W 1.90 -1.23 -4.70", "W -1.74 1.34 -4.70", "W 1.91 2.64 -2.56", "W -1.75 -2.53 -2.56"]}, "run_times": ["the ground state of a slab in VASP, in PBEsol and then RPBE and then r²SCAN (68 atoms): 3,577 s on 16 vCPUs (AMD EPYC).", "a core hole of a slab in VASP, in PBEsol and then RPBE and then r²SCAN, 2 runs (68 atoms): 4,328 to 7,104 s each on 16 vCPUs (Intel Xeon)."]}